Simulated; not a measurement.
{"formula": "Sc2VO5", "space_group": "Pna2_1", "property": "refractive index and optical absorption", "method": {"name": "r²SCAN+U by independent particles, moved to HSE06's gap, without excitons, local fields, phonons or spin–orbit coupling", "program": "dft", "known_error": "We have no test on magnets, and in our tests on 54 other crystals with direct gaps over 1.2 eV, it missed the refractive index measured below the gap by 3% on average."}, "notes": ["HSE06 can hold up moments and open a false gap in a compound that is really a metal, as many with one d electron or a mixed valence are.", "The onsets share the error of HSE06's gap. In our tests on seven magnetic oxides of Ti or V, HSE06's gap was 0.9 to 2.2 eV wider than the measured one.", "Coordinates of k are in the reciprocal axes of the conventional cell.", "The remaining notes are on the crystal's structure and ground state.", "r²SCAN+U can choose the wrong magnetic order, or give one to a crystal that really has none.", "A U can give moments to a compound with one d electron that really has none, as it does the metal SrVO₃, and VO₂, whose ions really pair.", "With a U, an order of the d orbitals can distort a crystal far more than it really does."], "caution": "Some of these results are doubtful; see the notes after them.", "values": {"refractive_index_at_long_wavelengths": 2.19, "electronic_permittivity": 4.81, "refractive_index_at_589_nm": 2.31, "refractive_index_at_589_nm_by_polarisation": {"along a": 2.21, "along b": 2.18, "along c": 2.52}, "birefringence_at_long_wavelengths": 0.217, "birefringence_at_589_nm": 0.34, "abbe_number": null, "onset_of_direct_absorption_at_1_per_μm_eV": 2.57, "onset_above_band_gap_eV": 0.15, "onset_of_direct_absorption_at_10_per_μm_eV": 2.81, "direct_absorption_at_589_nm_per_μm": 0, "efficiency_of_an_ideal_solar_cell_0.5_μm_thick_by_direct_absorption_percent": 10.2}, "structure": {"cell": {"a": 7.054, "b": 14.578, "c": 3.425}, "sites": [["Sc", "4a", 0.0763, 0.0923, 0], ["Sc", "4a", 0.1493, 0.7333, 0.002], ["V", "4a", 0.1242, 0.4265, 0.0249], ["O", "4a", 0.0767, 0.4545, 0.5065], ["O", "4a", 0.0828, 0.1839, 0.4992], ["O", "4a", 0.1115, 0.6523, 0.5008], ["O", "4a", 0.1462, 0.0051, 0.5019], ["O", "4a", 0.2116, 0.8309, 0.4975]], "relaxed_in": "r²SCAN+U (U = 1 eV on V)", "starting_structure": "a calculated one from the Alexandria database"}, "ground_state": {"method": "r²SCAN+U", "program": "dft", "energy_above_hull_meV_per_atom": 32, "magnetic_order": "ferromagnetic", "kind_of_order_is_decided_in_this_method": false}, "notes_on_the_results": {"notes": ["Every transition is moved up by 1.43 eV, which makes the least direct gap 2.56 eV, as in HSE06. The band gap in HSE06 is 2.42 eV, and without phonons nothing is absorbed between the two.", "The transition across r²SCAN+U's least direct gap, at a point near k = (0.34, 0.01, 0), is forbidden or nearly so: its Kane energy 2|p|²/m is under 0.01 eV. The first transition at that point whose mean Kane energy is 1 eV or more lies 2.65 eV higher.", "Some polarisation reaches 1 per μm at 2.56 eV, and at 2.80 eV all of them do, a spread of 0.24 eV. By axis, it is first reached at 2.59 eV along a, 2.80 eV along b and 2.56 eV along c.", "Up to 10 eV, the mean ε₂, smoothed, has peaks of 1.6 at 2.9 eV, 6.8 at 8.5 eV and 7.0 at 9.5 eV.", "The mean index rises by 0.2428 from 656 to 486 nm, for an Abbe number of 5.4, which doesn't count, since the crystal absorbs at or near those wavelengths.", "Sunlight (AM1.5G) offers 7.2 mA/cm² above the band gap of 2.42 eV, of which a film 500 nm thick on a mirror, with no reflection at its front, absorbs 5.3 by direct transitions. With only the radiative loss of a perfect absorber with that gap, a film's efficiency would be 10.2%. That is as uncertain as the absorption near the edge.", "The shift exceeds the gap that it corrects, so the strength of the absorption near the edge is uncertain. Where that absorption is strong, the index is uncertain too, even at long wavelengths. In a magnet one shift for all transitions is crude, and those within an ion's own shell, which colour many such crystals, are missing.", "The remaining notes are on the crystal's structure and ground state.", "The crystal's relaxation began in space group Pnma with 32 atoms in the primitive cell, and didn't keep that symmetry.", "Another structure of this formula, one from the Materials Project in space group C2, lies 29 meV per atom below the crystal.", "The magnetic order is undecided, since the lowest states are too close to rank with confidence."]}, "run_times": {"this_property": ["HSE06 single point with band energies (32 atoms, 24 k-points, bands at 9 k-points, spin-polarised): 4.0 min on 16 vCPUs (AMD EPYC).", "r²SCAN+U single point with independent-particle optics, 2 runs (32 atoms, 108 k-points, spin-polarised): 2.6 min (1 k-point for the optics, 100 empty bands) and 37 min (143 empty bands) on 16 vCPUs (AMD EPYC).", "Together these used 12 vCPU-hours."]}}